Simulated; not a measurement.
{"formula": "TiPtSn", "space_group": "F-43m", "property": "Bader charges", "method": {"name": "r²SCAN, with Bader's analysis of the density", "program": "our DFT code", "known_error": "In our tests on over 100 crystals, our DFT code's and VASP's mean charges of an element differed by 0.01 e in the median, and by about 0.3 e at most, in perchlorates, where our DFT code's match a calculation with all the electrons."}, "notes": ["A Bader charge is not an oxidation state: in a salt it's usually smaller, and in an alloy it also counts how the atoms share the space.", "Our own script averages the atoms' charges, and gives any maximum of the density on a bond between two like atoms of a non-metal or metalloid to those atoms.", "The values leave out spin–orbit coupling.", "The remaining notes are on the crystal's structure and ground state.", "In an intermetallic compound, boride, carbide or silicide of a transition metal, the gap in r²SCAN can be too wide as well as too narrow.", "With spin–orbit coupling a gap in r²SCAN is usually too narrow, so it needn't be nearer the real one than the gap without."], "values": {"mean_charges_e": {"Ti": 1.54, "Pt": -1.91, "Sn": 0.37}, "mean_basin_volumes_Å3": {"Ti": 11.1, "Pt": 26.7, "Sn": 21.4}}, "structure": {"cell": {"a": 6.188}, "sites": [["Ti", "4a", 0, 0, 0], ["Pt", "4c", 0.25, 0.25, 0.25], ["Sn", "4b", 0.5, 0.5, 0.5]], "relaxed_in": "r²SCAN", "starting_structure": "a measured one from the Crystallography Open Database"}, "ground_state": {"method": "r²SCAN", "program": "our DFT code", "energy_above_hull_meV_per_atom": 0, "magnetic_order": "none"}, "run_times": {"this_property": ["Our DFT code, r²SCAN single point with Bader charges (3 atoms, 9×9×9 k-mesh): 4 s on 4 vCPUs (AMD EPYC)."]}}